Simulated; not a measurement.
{"formula": "InSb(P2O7)2", "space_group": "Pna2_1", "property": "surface energy and band edges", "of": {"face": "(0 0 1)", "terminations": ["2 O, with O at 1.12 Å beneath it as cut", "O, with O at 0.11 Å and O at 1.14 Å beneath it as cut"]}, "method": {"name": "r²SCAN on a slab, with HSE06 for the band edges that are marked so", "program": "dft", "known_error": "In our tests on ten faces, ionisation energies were on average 0.4 eV off in HSE06 and 0.8 in r²SCAN, and up to 1.1 and 1.7 too low (MgO), and seven faces' affinities 0.3 and 0.4 eV off on average, and up to 0.9 and 1.2; the surface energy is untested."}, "notes": ["The band edges are the crystal's own, and leave out the face's states in the gap, which either side may hold.", "The cut isn't flat, but goes round some atoms.", "The cut breaks 3.1 In–O (2.09 to 2.10 Å) and 3.1 Sb–O (1.96 to 1.97 Å) bonds per nm², for the two new faces together.", "The slab's two sides differ, so its energy and stress are their means, and any pair of numbers is in the order of the terminations.", "The slab is bare and stoichiometric. A learned potential (PET-OMat) chose its cut and starting positions, from which r²SCAN relaxed it, with its middle held. A reconstruction may have been missed.", "The values leave out spin–orbit coupling.", "The remaining notes are on the crystal's structure and ground state.", "The gap in r²SCAN is typically 20 to 30% too narrow, by our tests."], "caution": "Some of these results are doubtful; see the notes after them.", "values": {"mean_surface_energy_J_per_m2": 1.01, "ionisation_energy_eV": [10.13, 10.33], "electron_affinity_eV": [5.98, 6.18], "ionisation_energy_hse06_eV": [11.07, 11.24], "electron_affinity_hse06_eV": [5.75, 5.92], "filled_surface_states_above_valence_top_eV": 2.18, "empty_surface_states_below_conduction_bottom_eV": 1.12, "mean_tensile_surface_stress_averaged_over_directions_N_per_m": 1.5, "outer_atoms_move_out_from_slab_middle_A": [{"O": {"least": -0.08, "greatest": 0.04}}, {"O": -0.08}]}, "structure": {"cell": {"a": 7.955, "b": 16.154, "c": 7.999}, "sites": [["In", "4a", 0.0167, 0.1261, -0.0008], ["Sb", "4a", 0.0191, 0.3773, 0.5012], ["P", "4a", 0.0885, 0.5672, 0.6245], ["P", "4a", 0.0962, 0.8136, 0.897], ["P", "4a", 0.1064, 0.3294, 0.8858], ["P", "4a", 0.1252, 0.0753, 0.5965], ["O", "4a", 0.0053, 0.3216, 0.7183], ["O", "4a", 0.0206, 0.4101, 0.9675], ["O", "4a", 0.0194, 0.0042, 0.5418], ["O", "4a", 0.0346, 0.4244, 0.2741], ["O", "4a", 0.0547, 0.1586, 0.5108], ["O", "4a", 0.068, 0.2559, 0.9926], ["O", "4a", 0.0742, 0.7194, 0.8857], ["O", "4a", 0.1006, 0.855, 0.7317], ["O", "4a", 0.1279, 0.4746, 0.5991], ["O", "4a", 0.1428, 0.094, 0.7788], ["O", "4a", 0.1972, 0.567, 0.0174], ["O", "4a", 0.2126, 0.8519, 0.3611], ["O", "4a", 0.2433, 0.3297, 0.496], ["O", "4a", 0.2461, 0.6163, 0.637]], "relaxed_in": "r²SCAN", "starting_structure": "a calculated one from the Materials Project", "slab": {"atoms": 240, "thickness_A": 24.0, "surface_cell": {"a": 7.95, "b": 16.15, "gamma": 90.0}}}, "ground_state": {"method": "r²SCAN", "program": "dft", "energy_above_hull_meV_per_atom": 0, "magnetic_order": "none"}, "notes_on_the_results": {"notes": ["Relaxing moves O atoms by up to 1.1 Å, so the values are of a face that has rearranged, and may no longer end as it was cut.", "The slab has a gap of at most 0.9 eV, because its faces have states of their own or charge passes between them. Moments or a larger reconstruction could widen the gap and lower the energy."]}, "run_times": {"this_property": ["The learned potential PET-OMat, first guess at the structure, which DFT may not use (80 atoms): 22 s on 4 vCPUs (AMD EPYC).", "The learned potential PET-OMat, screening and relaxations of candidate slabs, 6 runs: from 9 s (at most 128 atoms) to 18 min (at most 200 atoms, 8 faces) on 16 vCPUs, summing to 36 min.", "r²SCAN relaxation in a fixed cell, 2 runs (80 atoms, 9 k-points, cell with vacuum): 6 s (9 steps) and 9 s (15 steps) on one H100 GPU.", "r²SCAN relaxation in a fixed cell, 5 runs (cell with vacuum): from 1.8 min (160 atoms, 3 k-points, 7 steps) to 14 min (240 atoms, 6 k-points, 15 steps) on 16 vCPUs (Intel Xeon), summing to 31 min.", "r²SCAN single point, 16 runs: from 13 s (80 atoms, 18 k-points) to 15 min (240 atoms, 28 k-points, cell with vacuum) on 16 vCPUs, summing to 48 min.", "r²SCAN single point (80 atoms, 40 k-points): 5 s on one H100 GPU.", "r²SCAN single point with band energies, 4 runs: from 16 s (80 atoms, 8 k-points, bands at 1 k-point) to 20 min (240 atoms, 8 k-points, bands at 17 k-points, cell with vacuum) on 16 vCPUs, summing to 44 min.", "HSE06 single point (80 atoms, 9 k-points): 50 s on 32 vCPUs (AMD EPYC).", "HSE06 single point, 3 runs (cell with vacuum): from 2.0 min (80 atoms, 4 k-points) to 11 min (160 atoms, 3 k-points) on 16 vCPUs (Intel Xeon), summing to 21 min.", "Together these used 48 vCPU-hours and 20 s of an H100.", "These runs were for 4 cuts of its faces together."]}}